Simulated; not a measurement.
{"material": "amorphous Be₀.₆Ge₀.₄O₁.₂N₀.₁₃ on InAs", "family": "amorphous insulators on silicon, germanium and other cubic channels", "design": {"channel": "InAs", "host": "Be", "guest": "Ge", "share": 0.4, "nitrogen": 0.1}, "what": "one cell of amorphous Be₀.₆Ge₀.₄O₁.₂N₀.₁₃", "formula": "Be34Ge23N8O68", "method": "Quenched from the melt with the learned potential PET-MAD, which also gave the vibrations, and relaxed with its cell in r²SCAN (our DFT code). The gap with vibrations is from one snapshot, so its difference from the gap at rest is noisy. A gap is at Γ. It passes over one filled level for every 20 anions, and up to as many empty ones that are spread over fewer than ten atoms. The optical permittivity is from r²SCAN in VASP.", "check_against_measurements": {"summary": "This method failed its check, against internal photoemission from one group on 12 channels and photoemission from seven groups on silicon. Between channels, a change in the insulator's conduction edge over the channel's valence edge was 0.68 eV off (root mean square), where 0.5 was allowed and predicting no change gives 0.70. A change of insulator was 0.69 eV off for electrons, against 0.64, and 0.87 for holes, against 0.92. Without silica, both were about twice as far off as predicting no change. Against internal photoemission, the conduction edges of insulators other than silica lay 0.5 eV too low on silicon, on average, and 0.5 eV too high on germanium. Barriers for holes were 0.7 eV too high on average, and Al₂O₃'s and HfO₂'s on silicon 0.9 to 2.3 eV too high. Nine of the alloy channels weren't compared, SiGe among them. The channel's gap, which the barrier for electrons subtracts, is unchecked, as are the density, the permittivity and the bonds.", "properties": {}}, "caveats": ["By our own rule, a cell is partly crystallised if its cations' strongest Bragg peak is over half a perfect crystal's. Glassy ones have 0.15 to 0.4 of it, and some lie between.", "The hybrid's gaps of these glasses can miss those of real films by about 2 eV either way. Silica's is 9.9 eV against a measured 8.9 (Afanas'ev and Stesmans, 2000)."], "quench_ps": 15.0, "partly_crystallised": false, "density_g_cm3": 3.44, "optical_permittivity_zz": 2.907, "gap_ev": {"r2scan": 3.087, "hse06": 4.18, "dielectric_dependent_pbe0": 5.853, "dielectric_dependent_pbe0_with_vibrations": 5.492}, "cations": {"Be": {"anions_around": 3.588, "median_bond_angstrom": 1.607}, "Ge": {"anions_around": 4.13, "median_bond_angstrom": 1.788}}, "largest_force_left_ev_angstrom": 0.024, "structure_from_learned_potential": {"lattice_angstrom": [[11.519, 0.0, 0.0], [0.0, 11.519, 0.0], [0.0, 0.0, 11.519]], "sites_fractional": [["Ge", 0.1948, 0.102, 0.3129], ["O", 0.8084, 0.4695, 0.3727], ["Be", 0.5843, 0.7859, 0.9784], ["O", 0.6909, 0.559, 0.1842], ["O", 0.4793, 0.5908, 0.2782], ["O", 0.2367, 0.6246, 0.5947], ["Be", 0.7391, 0.146, 0.7269], ["O", 0.1631, 0.7752, 0.7677], ["O", 0.6563, 0.4831, 0.5949], ["Be", 0.509, 0.6561, 0.7668], ["Ge", 0.1074, 0.8733, 0.1974], ["O", 0.0475, 0.1066, 0.3207], ["Be", 0.5201, 0.4153, 0.0031], ["Be", 0.7511, 0.589, 0.3135], ["Ge", 0.9545, 0.161, 0.6162], ["Be", 0.1544, 0.6737, 0.6759], ["Be", 0.7435, 0.1773, 0.4737], ["O", 0.6949, 0.2964, 0.5214], ["O", 0.6852, 0.1524, 0.3479], ["Ge", 0.3284, 0.6284, 0.4811], ["O", 0.2157, 0.3625, 0.0218], ["Be", 0.8264, 0.8052, 0.618], ["Be", 0.4835, 0.7801, 0.6247], ["Be", 0.5559, 0.2234, 0.3566], ["Be", 0.1954, 0.1047, 0.565], ["N", 0.1819, 0.1688, 0.9184], ["O", 0.2185, 0.9634, 0.254], ["Be", 0.42, 0.0879, 0.4437], ["Ge", 0.9672, 0.6263, 0.029], ["O", 0.2187, 0.8049, 0.1186], ["O", 0.5853, 0.9792, 0.1936], ["Be", 0.3246, 0.8946, 0.1777], ["O", 0.5566, 0.7471, 0.1044], ["O", 0.0523, 0.3954, 0.8756], ["O", 0.9627, 0.468, 0.5436], ["N", 0.2744, 0.3443, 0.7309], ["N", 0.7411, 0.8754, 0.5235], ["Ge", 0.1563, 0.2163, 0.0686], ["O", 0.2776, 0.0947, 0.4469], ["Be", 0.9272, 0.752, 0.2496], ["Be", 0.4801, 0.2353, 0.9907], ["Ge", 0.7122, 0.0504, 0.2353], ["O", 0.4628, 0.319, 0.0941], ["O", 0.0251, 0.6482, 0.698], ["O", 0.5008, 0.5396, 0.0442], ["O", 0.5215, 0.1134, 0.0141], ["Ge", 0.9691, 0.3659, 0.2084], ["Ge", 0.9185, 0.3557, 0.8057], ["Be", 0.3386, 0.5669, 0.2547], ["N", 0.0107, 0.2382, 0.1162], ["N", 0.2436, 0.2041, 0.199], ["O", 0.6627, 0.1084, 0.5995], ["O", 0.8249, 0.9463, 0.9151], ["O", 0.487, 0.1963, 0.4728], ["O", 0.5534, 0.6958, 0.8871], ["O", 0.9975, 0.2725, 0.7067], ["Be", 0.7148, 0.2791, 0.8786], ["Ge", 0.3789, 0.286, 0.2138], ["O", 0.2622, 0.6189, 0.3503], ["O", 0.7531, 0.2928, 0.7412], ["O", 0.8591, 0.4889, 0.7648], ["O", 0.9148, 0.8486, 0.708], ["Ge", 0.7432, 0.8286, 0.3758], ["N", 0.7637, 0.1006, 0.0919], ["Ge", 0.8615, 0.2225, 0.069], ["O", 0.8017, 0.9381, 0.2845], ["Ge", 0.4241, 0.3704, 0.7569], ["Be", 0.6807, 0.6244, 0.5719], ["Ge", 0.6131, 0.9625, 0.5605], ["O", 0.9272, 0.7485, 0.1138], ["Ge", 0.6755, 0.4328, 0.443], ["Ge", 0.914, 0.5638, 0.6444], ["N", 0.0259, 0.5044, 0.1609], ["O", 0.5368, 0.303, 0.6736], ["Be", 0.925, 0.4269, 0.429], ["O", 0.8461, 0.5434, 0.9906], ["O", 0.6619, 0.3817, 0.9791], ["O", 0.877, 0.1709, 0.4845], ["O", 0.5992, 0.7931, 0.331], ["O", 0.9911, 0.332, 0.3576], ["O", 0.5332, 0.8997, 0.6662], ["O", 0.3865, 0.9817, 0.0954], ["O", 0.1208, 0.6131, 0.9907], ["Ge", 0.9546, 0.8848, 0.9795], ["O", 0.471, 0.3291, 0.8959], ["Be", 0.5359, 0.8388, 0.2067], ["Be", 0.9086, 0.964, 0.7776], ["Be", 0.2443, 0.6898, 0.0544], ["Be", 0.5417, 0.6698, 0.3731], ["O", 0.8508, 0.2709, 0.9215], ["N", 0.8177, 0.3444, 0.1618], ["O", 0.6831, 0.1365, 0.8537], ["O", 0.5707, 0.6697, 0.6377], ["O", 0.3981, 0.7416, 0.7282], ["Be", 0.4817, 0.0635, 0.1548], ["Be", 0.4618, 0.9912, 0.9881], ["O", 0.8664, 0.078, 0.7106], ["Be", 0.5548, 0.6083, 0.1521], ["O", 0.9676, 0.7483, 0.9082], ["O", 0.0299, 0.8094, 0.3049], ["Be", 0.4588, 0.8544, 0.388], ["O", 0.8245, 0.7073, 0.324], ["O", 0.6526, 0.6008, 0.4225], ["O", 0.0337, 0.9694, 0.8582], ["Be", 0.5174, 0.5385, 0.6121], ["Ge", 0.1623, 0.4946, 0.0861], ["O", 0.3531, 0.411, 0.2935], ["O", 0.1941, 0.0559, 0.6873], ["Be", 0.4629, 0.6442, 0.9729], ["O", 0.4994, 0.9751, 0.4478], ["O", 0.4697, 0.5158, 0.7392], ["Ge", 0.3008, 0.793, 0.8294], ["O", 0.5689, 0.3741, 0.3512], ["O", 0.4399, 0.5169, 0.4953], ["O", 0.4114, 0.8453, 0.2652], ["Ge", 0.7494, 0.4615, 0.0802], ["O", 0.2976, 0.9414, 0.8757], ["Be", 0.9984, 0.1932, 0.4083], ["Ge", 0.689, 0.033, 0.9646], ["O", 0.8084, 0.6678, 0.6021], ["Ge", 0.1826, 0.317, 0.8467], ["O", 0.2813, 0.5764, 0.1304], ["Be", 0.6687, 0.3555, 0.6537], ["O", 0.028, 0.9562, 0.0915], ["O", 0.4365, 0.749, 0.4801], ["Be", 0.565, 0.2174, 0.574], ["Be", 0.0083, 0.7644, 0.7726], ["O", 0.4676, 0.1658, 0.2601], ["O", 0.0794, 0.1598, 0.5295], ["O", 0.335, 0.7042, 0.9515], ["Ge", 0.1776, 0.0327, 0.8335], ["O", 0.5833, 0.9215, 0.952], ["Be", 0.4627, 0.4647, 0.3589]]}, "structure_after_r2scan": {"lattice_angstrom": [[11.49, 0.083, 0.03], [0.083, 11.516, -0.175], [0.03, -0.175, 11.593]], "sites_fractional": [["Ge", 0.1987, 0.1026, 0.3084], ["O", 0.8154, 0.4692, 0.3721], ["Be", 0.5841, 0.7858, 0.9811], ["O", 0.6991, 0.5638, 0.1865], ["O", 0.4848, 0.5913, 0.2714], ["O", 0.2273, 0.6211, 0.5873], ["Be", 0.7254, 0.148, 0.7279], ["O", 0.1579, 0.7726, 0.7679], ["O", 0.6553, 0.4858, 0.5914], ["Be", 0.5083, 0.6612, 0.7635], ["Ge", 0.1085, 0.872, 0.1946], ["O", 0.0514, 0.097, 0.3161], ["Be", 0.5277, 0.4157, 0.0036], ["Be", 0.7624, 0.5895, 0.318], ["Ge", 0.9429, 0.1486, 0.6117], ["Be", 0.1496, 0.6676, 0.6761], ["Be", 0.7534, 0.1905, 0.4507], ["O", 0.7132, 0.3003, 0.5178], ["O", 0.686, 0.16, 0.3387], ["Ge", 0.3249, 0.6388, 0.48], ["O", 0.2042, 0.3633, 0.0253], ["Be", 0.8231, 0.8039, 0.6188], ["Be", 0.4722, 0.7861, 0.6256], ["Be", 0.5551, 0.2278, 0.3543], ["Be", 0.1958, 0.0946, 0.5625], ["N", 0.1918, 0.1714, 0.9163], ["O", 0.2216, 0.9638, 0.2458], ["Be", 0.4196, 0.088, 0.445], ["Ge", 0.9611, 0.6452, 0.0163], ["O", 0.2205, 0.801, 0.1146], ["O", 0.5863, 0.9806, 0.1953], ["Be", 0.3285, 0.8933, 0.1773], ["O", 0.5628, 0.7505, 0.1067], ["O", 0.045, 0.3875, 0.8705], ["O", 0.9643, 0.4665, 0.5451], ["N", 0.2771, 0.3621, 0.7467], ["N", 0.7382, 0.8768, 0.5283], ["Ge", 0.1582, 0.2134, 0.0669], ["O", 0.2783, 0.0945, 0.4435], ["Be", 0.9358, 0.7451, 0.2574], ["Be", 0.4801, 0.2356, 0.9839], ["Ge", 0.7153, 0.0497, 0.2313], ["O", 0.4491, 0.3227, 0.0827], ["O", 0.0204, 0.6439, 0.7042], ["O", 0.5049, 0.5426, 0.0387], ["O", 0.5213, 0.1136, 0.0146], ["Ge", 0.9765, 0.3479, 0.2205], ["Ge", 0.9111, 0.351, 0.8012], ["Be", 0.3425, 0.573, 0.2515], ["N", 0.0117, 0.2232, 0.1161], ["N", 0.244, 0.2066, 0.1985], ["O", 0.6419, 0.1094, 0.616], ["O", 0.8285, 0.9576, 0.906], ["O", 0.4873, 0.197, 0.4684], ["O", 0.5501, 0.6985, 0.8863], ["O", 0.982, 0.2697, 0.6918], ["Be", 0.7097, 0.2822, 0.882], ["Ge", 0.378, 0.2901, 0.2095], ["O", 0.2675, 0.6309, 0.3459], ["O", 0.7434, 0.2954, 0.745], ["O", 0.8543, 0.4875, 0.7651], ["O", 0.9128, 0.8482, 0.7076], ["Ge", 0.7462, 0.8323, 0.3793], ["N", 0.7658, 0.0979, 0.0898], ["Ge", 0.8634, 0.2203, 0.0649], ["O", 0.8019, 0.9403, 0.2892], ["Ge", 0.4287, 0.3777, 0.7601], ["Be", 0.6782, 0.6277, 0.5704], ["Ge", 0.6073, 0.963, 0.5672], ["O", 0.9259, 0.7423, 0.1255], ["Ge", 0.6819, 0.4335, 0.4419], ["Ge", 0.9098, 0.5605, 0.6469], ["N", 0.0413, 0.4852, 0.2086], ["O", 0.5329, 0.3118, 0.6622], ["Be", 0.9282, 0.4201, 0.4318], ["O", 0.8602, 0.5363, 0.9952], ["O", 0.6685, 0.3829, 0.9894], ["O", 0.8727, 0.1432, 0.477], ["O", 0.6052, 0.7906, 0.3304], ["O", 0.9799, 0.3087, 0.369], ["O", 0.5252, 0.9031, 0.6704], ["O", 0.391, 0.9786, 0.0959], ["O", 0.1105, 0.6047, 0.007], ["Ge", 0.963, 0.9086, 0.9656], ["O", 0.4931, 0.3271, 0.8885], ["Be", 0.5397, 0.8417, 0.2121], ["Be", 0.8958, 0.9666, 0.7727], ["Be", 0.2428, 0.6812, 0.0533], ["Be", 0.5603, 0.6647, 0.3543], ["O", 0.8495, 0.2659, 0.9189], ["N", 0.8255, 0.3417, 0.1634], ["O", 0.6762, 0.1402, 0.8565], ["O", 0.5663, 0.6752, 0.6333], ["O", 0.3933, 0.741, 0.7295], ["Be", 0.4829, 0.0649, 0.1557], ["Be", 0.4661, 0.9889, 0.9903], ["O", 0.8525, 0.0756, 0.7077], ["Be", 0.5598, 0.613, 0.1455], ["O", 0.9686, 0.7607, 0.9097], ["O", 0.0358, 0.8135, 0.3055], ["Be", 0.4449, 0.8569, 0.3964], ["O", 0.8327, 0.709, 0.3347], ["O", 0.6578, 0.6006, 0.4206], ["O", 0.0377, 0.9815, 0.8491], ["Be", 0.5153, 0.5426, 0.6082], ["Ge", 0.1538, 0.4925, 0.1087], ["O", 0.3561, 0.4152, 0.2931], ["O", 0.2176, 0.0562, 0.6848], ["Be", 0.4597, 0.6388, 0.9632], ["O", 0.4984, 0.9757, 0.4513], ["O", 0.4742, 0.5212, 0.7382], ["Ge", 0.2947, 0.7884, 0.8316], ["O", 0.5711, 0.3755, 0.3542], ["O", 0.4397, 0.5277, 0.4912], ["O", 0.4135, 0.8486, 0.2689], ["Ge", 0.7614, 0.4613, 0.0875], ["O", 0.2934, 0.9369, 0.8794], ["Be", 0.9952, 0.1732, 0.4093], ["Ge", 0.6847, 0.0383, 0.9642], ["O", 0.8056, 0.6672, 0.6049], ["Ge", 0.1849, 0.3244, 0.8569], ["O", 0.2811, 0.5726, 0.1294], ["Be", 0.6683, 0.3565, 0.6482], ["O", 0.0299, 0.9565, 0.0899], ["O", 0.4136, 0.769, 0.4943], ["Be", 0.5513, 0.2083, 0.5797], ["Be", 0.0065, 0.7653, 0.7695], ["O", 0.4712, 0.1736, 0.253], ["O", 0.0721, 0.1323, 0.5326], ["O", 0.3285, 0.6932, 0.9461], ["Ge", 0.1868, 0.0375, 0.8276], ["O", 0.5872, 0.9202, 0.9519], ["Be", 0.4644, 0.4676, 0.3601]]}, "run_times": ["r²SCAN and HSE06 on the channel's crystal in our DFT code (8 atoms): 52 s on 16 vCPUs (AMD EPYC).", "melt, quench and vibrations of the glass with PET-MAD, 6 runs (133 atoms): 1,301 to 3,089 s each on 4 vCPUs (AMD EPYC, Intel Xeon).", "r²SCAN relaxation of the glass in our DFT code, 6 runs (133 atoms): 210 to 521 s each on 16 vCPUs (AMD EPYC, Intel Xeon).", "levels of the glass in our DFT code, once with HSE06 and twice with dielectric-dependent PBE0, 6 runs (133 atoms): 269 to 486 s each on 16 vCPUs (AMD EPYC, Intel Xeon).", "melt and quench of the insulator on the channel with PET-MAD, 10 runs (298 atoms): 1,606 to 2,785 s each on 16 vCPUs (AMD EPYC).", "r²SCAN relaxation of the stack in our DFT code, 10 runs (298 atoms): 265 to 815 s each on 16 vCPUs (AMD EPYC, Intel Xeon)."]}